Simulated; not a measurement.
{"formula": "SrNiRhAs2", "space_group": "P4/nmm", "property": "relaxed structure and formation energy", "method": {"name": "r²SCAN", "program": "dft", "known_error": "On compounds other than oxides and halides in our tests, it missed measured formation enthalpies by 0.06 eV per atom and volumes by 1.6% on average. Its competing phases and elements may have used any of our builds. Put on one zero, their energies agreed within 0.13 meV per atom in nine of ten, but about one magnetic run in fifty ended in another state."}, "notes": ["A learned potential took the relaxation's first steps, and DFT finished it. No distortion of lower symmetry was looked for, except any that an order of spins or orbitals brings, so the crystal may be unstable against one.", "The hull is built from a list of measured and predicted phases of these elements, in the same method. Most of those were relaxed by a learned potential and then loosely by DFT, which in a few left the potential's cell as it was.", "In our tests the cohesive energies of 22 transition metals missed by 0.4 eV per atom on average, and a compound carries its elements' errors in proportion.", "The states at the Fermi level are averaged over about 0.1 eV.", "A label such as As1 counts that element's sites, in the structure's order.", "Our list of phases has no other structure of this formula, so none was compared."], "values": {"formation_energy_eV_per_atom": -0.804, "energy_above_hull_meV_per_atom": 6, "cohesive_energy_eV_per_atom": 4.33, "band_gap_eV": 0.0, "states_at_fermi_level_per_eV_per_atom": 0.68, "unenhanced_sommerfeld_coefficient_mJ_per_K2_per_mol_of_atoms": 1.59, "density_g_per_cm3": 7.49, "volume_Å3_per_atom": 17.7, "magnetic_order": "none", "dimensions_of_bonding": 3, "is_polar": false, "nearest_neighbours_Å": {"Ni–As": 2.4, "Rh–As": 2.53, "Sr–As": 3.18}, "neighbours": {"Sr": "8 As (4 at 3.18 and 4 at 3.22 Å) [1 more As at 3.93 Å]", "Ni": "5 As (4 at 2.40 and 1 at 2.42 Å) [distorted NiAs₅ square pyramid]", "Rh": "4 As at 2.53 Å and 4 Rh at 3.00 Å [RhAs₄ tetrahedron, angles 107 to 114°]", "As1": "4 Ni at 2.40 Å and 4 Sr at 3.18 Å", "As2": "1 Ni at 2.42 Å, 4 Rh at 2.53 Å and 4 Sr at 3.22 Å"}, "shortest_distances_of_other_pairs_Å": {"Sr–Ni": 3.25, "Sr–Rh": 3.32, "Ni–Ni": 3.75}, "lowest_mixture_of_other_formulas": [{"formula": "SrNi2As2", "space_group": "I4/mmm", "share_of_atoms": 0.5, "formation_energy_eV_per_atom": -0.729, "structure_is_from": "the Materials Project"}, {"formula": "SrRh2As2", "space_group": "I4/mmm", "share_of_atoms": 0.5, "formation_energy_eV_per_atom": -0.89, "structure_is_from": "the Materials Project"}], "energy_above_that_mixture_meV_per_atom": 6}, "structure": {"origin_choice": 2, "cell": {"a": 4.241, "c": 9.844}, "sites": [["Sr", "2c", 0.25, 0.25, 0.2591], ["Ni", "2c", 0.25, 0.25, 0.6145], ["Rh", "2a", 0.75, 0.25, 0], ["As", "2b", 0.75, 0.25, 0.5], ["As", "2c", 0.25, 0.25, 0.8599]], "relaxed_in": "r²SCAN", "before_relaxation": {"source": "a guess, made by putting other elements into another crystal's structure, and relaxing or resizing it with learned potentials", "space_group": "P4/nmm", "origin_choice": 2, "cell": {"a": 4.226, "c": 9.911}, "sites": [["Sr", "2c", 0.25, 0.25, 0.2589], ["Ni", "2c", 0.25, 0.25, 0.6143], ["Rh", "2a", 0.75, 0.25, 0], ["As", "2b", 0.75, 0.25, 0.5], ["As", "2c", 0.25, 0.25, 0.8599]]}}, "notes_on_the_results": {"notes": ["Through its 8 As, Sr shares faces with 4 Sr and 5 Ni, edges with 4 Sr and 4 Rh, and corners with 4 Sr, 4 Ni and 8 Rh. Through its 5 As, Ni shares faces with 5 Sr, edges with 4 Ni, and corners with 4 Sr, 4 Ni (Ni–As–Ni 124°) and 4 Rh. Through its 4 As, Rh shares edges with 4 Sr and 4 Rh, and corners with 8 Sr, 4 Ni and 4 Rh (Rh–As–Rh 114°).", "The formation energy is relative to fcc Sr (ferromagnetic in r²SCAN, unlike the real metal; the moments lower that metal by about 8 meV per Sr atom), ferromagnetic fcc Ni, fcc Rh and black As (not its usual form).", "The relaxed crystal is itself among the listed phases, one built by analogy with a form of LaNiRhAs₂.", "No lower state came from starting with parallel or opposed spins."]}, "run_times": {"relaxation_and_ground_state": ["The learned potential PET-OMat, first guess at the structure, which DFT may not use (10 atoms): 10 s on 4 vCPUs (AMD EPYC).", "r²SCAN single point, 9 runs (10 atoms): from 8 s (196 k-points, light settings) to 19 s (196 k-points, spin-polarised, light settings) on 4 vCPUs (AMD EPYC), summing to 2.1 min.", "r²SCAN single point, 3 runs (20 atoms, spin-polarised, light settings): from 12 s (98 k-points) to 41 s (108 k-points) on 16 vCPUs (AMD EPYC), summing to 70 s.", "r²SCAN relaxation, 2 runs (10 atoms): 9 s (256 k-points, 5 steps) and 11 s (486 k-points, 4 steps) on 16 vCPUs (AMD EPYC).", "r²SCAN single point with band energies (10 atoms, 256 k-points, bands at 126 k-points): 11 s on 16 vCPUs (AMD EPYC).", "Together these used 36 vCPU-minutes."]}}